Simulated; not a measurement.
{"formula": "Mg2Ir3Zn", "space_group": "P6_3/mmc", "property": "orbital make-up of the electronic states", "method": {"name": "r²SCAN, with Löwdin's projections of the states", "program": "our DFT code", "known_error": "In our tests on 61 crystals, our DFT code and VASP agreed within 0.05 eV on a centre and 1 point on a share nine times in ten, but another choice of orbitals often changes a share by 10 to 60% of itself, and typically moves a centre by 0.1 eV, or by 0.3 for an early metal's d and 0.7 for a metal's p."}, "notes": ["Our DFT code projects the states on free atoms' orbitals, made orthogonal by Löwdin's method, and our own script averages over energy, so counts and shares are approximate.", "A shell's centre is the mean energy of the middle 80% of its filled states, over all its element's atoms, and its marks are the means around their 10% and 90% points. Its count includes its share of the bonds, so a formally empty shell has one too.", "In our tests against measurement (in arXiv:1505.05245 and arXiv:2007.11150), r²SCAN put the d states of Zn and Cd 1.6 to 3.2 eV too high.", "Energies are from the Fermi level, and states are counted down to −12 eV, or −17 for Zn 3d. A shell may have gaps between its marks, so its centre is a mean and needn't be a level. Weight in a distant band can pull a mark far out, and the centre too.", "Densities of states are of both spins, and are converged to about 5%, except beside narrow peaks and in dips. Those at the Fermi level are averaged over about 0.1 eV, so beside a steep edge they take in its tail.", "The rest of the states lies in shells that aren't named, such as most elements' outer s, or in no orbital, as between the atoms. Most metals' empty p shells aren't projected on, so their neighbours' counts and shares take in part of that weight.", "These states are calculated without spin–orbit coupling, which would split Ir 5d."], "caution": "The crystal's structure or ground state is in some doubt; see the notes after the results.", "values": {"filled_shells": {"Ir 5d": {"electrons_per_atom": 8.3, "centre_eV": -2.93, "lower_mark_eV": -5.4, "upper_mark_eV": -0.6}, "Zn 3d": {"electrons_per_atom": 9.9, "centre_eV": -7.4, "lower_mark_eV": -7.6, "upper_mark_eV": -6.5}}, "states_at_the_fermi_level_per_eV_per_atom": 0.64, "mean_states_per_eV_per_atom_in_ranges_from_the_fermi_level": {"−1.5 to 0 eV": 0.77, "−0.3 to 0 eV": 0.77, "0 to 0.3 eV": 0.71, "0 to 1.5 eV": 0.52}, "shares_at_the_fermi_level_percent": {"Ir 5d": 80, "Zn 3d": 1, "the rest": 19}, "states_at_the_fermi_level_per_eV_per_atom_of_its_element": {"Ir 5d": 1.03, "Zn 3d": 0.033}}, "structure": {"cell": {"a": 5.274, "c": 7.966}, "sites": [["Mg", "4f", "1/3", "2/3", 0.0684], ["Ir", "6h", 0.8281, 0.6562, 0.25], ["Zn", "2a", 0, 0, 0]], "relaxed_in": "r²SCAN", "starting_structure": "a calculated one from the Open Quantum Materials Database"}, "ground_state": {"method": "r²SCAN", "program": "our DFT code", "energy_above_hull_meV_per_atom": 94, "magnetic_order": "antiferromagnetic", "kind_of_order_is_decided_in_this_method": false}, "notes_on_the_results": {"notes": ["Within 1.5 eV of the Fermi level the density of states, per eV and atom and averaged over about 0.1 eV, is highest (0.94) at −0.40 eV. Within 1.5 eV of the Fermi level it is lowest (0.32) at +1.35 eV.", "The remaining notes are on the crystal's structure and ground state.", "The magnetic order is undecided, since the lowest states are too close to rank with confidence. DFT often gives a metal weak moments that the real one lacks, so this one's may not be real.", "The moments vanish in a run with spin–orbit coupling, so the magnetic order that is given may exist only without it."]}, "run_times": {"this_property": ["Our DFT code, r²SCAN single point with density of states (24 atoms, 192 k-points, 1,125-point k-mesh for the density of states, spin-polarised): 2.2 min on 16 vCPUs (Intel Xeon)."]}}